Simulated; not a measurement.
{"title": "The binding of Mn–O pairs in Mo", "host": {"structure": "body-centred cubic", "space_group": "Im-3m (229)", "sites_in_the_supercell": 108, "its_shortest_side_Å": 13.4}, "method": "Plane-wave PAW DFT in VASP 6.6.1, at 0 K and with no zero-point energy, in one periodic supercell of the ideal crystal. The learned potential PET-MAD proposed starts, and r²SCAN relaxed them. PBEsol and RPBE are single points on those structures, scaled to each one's own volume, and might themselves prefer others. All three share r²SCAN's corrections for a denser k-mesh and for elastic images. Relaxations were at a fixed lattice, at 420 eV on a 2×2×2 Γ-centred mesh. The pairs' began shaken, and any symmetry that they nearly ended with was then made exact. The guests' values are from final single points at 500 eV, on a 3×3×3 Γ-centred mesh, with Gaussian smearing of 0.2 eV extrapolated to none. The denser mesh is 5×5×5 Γ-centred, with r²SCAN's density held, so VASP warns of its stress and forces, which aren't used. The potential relaxed 37 placings of the pair, and r²SCAN 3 of those: the nearest few, and the potential's lowest. So a lower form, or a bound one further apart, can have been missed. Sites are compared without the correction for images, with a replaced atom going to the bulk. Alone, Mn was relaxed with spin. The pairs were relaxed with spin, from one set of starting moments. A run with spin began with a few cycles of PBEsol+U, which aren't meant to converge, so that its moments started full. No value has a U.", "definitions": "A binding energy is the total energy of the two lone guests' cells, less that of the pair's cell and the perfect one, so it's positive where they attract. It's corrected for each cell's elastic energy with its periodic images, by point dipoles in an anisotropic continuum, from r²SCAN's stresses and stiffness in all three methods. Each guest is on the site that r²SCAN found lowest for it alone, of those listed as tried, and may shift in a pair. Only the lowest place of each sort is given, and another, such as a second kind of void, can lie within 0.03 eV. The host lacks only the atoms that the guests replace. No further vacancy, antisite or third guest takes part, and nothing precipitates, though any of those may lie far lower. Spins are collinear, with no spin–orbit coupling. A relaxation volume is that by which the free crystal would swell, and a moment is that in the atom's own sphere. A guest's neighbours are the host's atoms up to 0.35 Å beyond its nearest. A lone guest's offset of under 0.1 Å from its site may only be left from a shaken start.", "lab_check": "Pairs of a substitutional and an interstitial guest missed our mark against measurements. For O with Ti, V and Ta in Nb, r²SCAN binds too weakly by 0.19, 0.14 and 0.24 eV (27, 25 and 80%), so its mean error is 37% of their mean binding, where the mark was 30%. The signs and the order are right. Those measurements (Lauf and Altstetter, Acta Metall. 27, 1979) rest on a model of trapping in alloys of a few per cent. No other host, and no interstitial but O, was checked.", "known_errors": "The cell's size is probably the largest error. Going from 108 to 256 atoms moved r²SCAN's binding energy of the closest pair by 0.004 eV (2%) for Al–Al in Cu and 0.005 (10%) for Cu–Cu in Al, but by 0.08 (48%) for Ti–O in Al, whose greatest fell by 0.06 (60%). So one of under about 0.1 eV may be the cell's, even where the methods agree. Relaxing at the coarser settings can leave 0.02 eV, which is 20% of a weak binding of 0.1 eV. In five cases, denser meshes moved r²SCAN's by up to 0.024 eV (at most 14% of a case's largest), and the other two methods', with the shared correction, by up to 0.04 (at most 42%). In two, a higher cutoff with harder datasets moved them by up to 0.008 eV (5%). Those tests moved a lone guest's relaxation volume by up to 1.3 Å³ (20%). A harder search with the same potential, from another seed, found no lower pair in 6 of 6 cases. All these tests were in Al or Cu, but for one of the self-consistent mesh in Mo. Halving the smearing moves a binding energy by 0.005 eV on average (5% of a weak one), and by up to 0.025. No second code has repeated these values.", "host's_volume_per_atom_Å³": {"r²SCAN": 15.7, "PBEsol": 15.36, "RPBE": 16.04}, "lone_guests_in_r²SCAN": {"Mn": {"site": "in place of Mo", "neighbours_Å": "8 Mo at 2.75", "off_its_site_Å": 0.0, "Bader_charge": 0.26, "moment_μB": 3.44, "relaxation_volume_Å³": -1.6, "principal_elastic_dipoles_eV": [-2.8, -2.8, -2.8]}, "O": {"site": "between the sites", "other_sites_tried_eV_above_it": {"off-centre in a vacancy of Mo": 0.35}, "neighbours_Å": "2 Mo at 1.94, 2 Mo at 2.22, 2 Mo at 2.28", "Bader_charge": -1.28, "relaxation_volume_Å³": 8.8, "principal_elastic_dipoles_eV": [8.1, 8.1, 28.9]}}, "pairs": [{"distance_Å": 1.88, "binding_energy_eV": {"r²SCAN": 0.867, "PBEsol": 0.946, "RPBE": 0.797}, "of_which_the_corrections_eV": {"for_images": -0.023, "to_the_densest_mesh": 0.005}, "r²SCAN": {"shared_neighbours": 0, "change_in_relaxation_volume_Å³": -2.0, "host's_largest_move_Å": 0.29, "Mn": {"neighbours_Å": "4 Mo at 2.59, 1 Mo at 2.78", "off_its_site_Å": 0.41, "Bader_charge": 0.34, "moment_μB": 3.27}, "O": {"neighbours_Å": "1 Mo at 1.97, 4 Mo at 2.23", "Bader_charge": -1.28, "moment_μB": 0.02}}}, {"distance_Å": 3.24, "binding_energy_eV": {"r²SCAN": 0.156, "PBEsol": 0.137, "RPBE": 0.163}, "of_which_the_corrections_eV": {"for_images": -0.011, "to_the_densest_mesh": -0.006}, "r²SCAN": {"shared_neighbours": 2, "change_in_relaxation_volume_Å³": 0.7, "host's_largest_move_Å": 0.33, "Mn": {"neighbours_Å": "2 Mo at 2.72, 2 Mo at 2.75, 4 Mo at 2.78", "off_its_site_Å": 0.05, "Bader_charge": 0.25, "moment_μB": 3.5}, "O": {"neighbours_Å": "2 Mo at 1.94, 2 Mo at 2.05", "Bader_charge": -1.25, "moment_μB": 0.0}}}, {"distance_Å": 3.9, "binding_energy_eV": {"r²SCAN": -0.012, "PBEsol": 0.04, "RPBE": 0.011}, "of_which_the_corrections_eV": {"for_images": -0.013, "to_the_densest_mesh": 0.007}, "r²SCAN": {"shared_neighbours": 1, "change_in_relaxation_volume_Å³": -0.2, "host's_largest_move_Å": 0.38, "Mn": {"neighbours_Å": "1 Mo at 2.63, 1 Mo at 2.70, 2 Mo at 2.73, 1 Mo at 2.74, 2 Mo at 2.77, 1 Mo at 2.81", "off_its_site_Å": 0.07, "Bader_charge": 0.24, "moment_μB": 3.36}, "O": {"neighbours_Å": "1 Mo at 1.94, 1 Mo at 1.95, 1 Mo at 2.21, 2 Mo at 2.25, 1 Mo at 2.29", "Bader_charge": -1.27, "moment_μB": -0.01}}}], "greatest_binding_energy_of_these_eV": {"r²SCAN": 0.867, "PBEsol": 0.946, "RPBE": 0.797}, "the_methods'_agreement": {"the_closest_form": "attracts in r²SCAN, PBEsol and RPBE", "each_method's_lowest_form": "attracts in r²SCAN, PBEsol and RPBE", "methods_that_prefer_another_form_than_r²SCAN's_by_over_0.02_eV": "none"}, "pairing_constant": {"about": "The number of pairs over the product of the lone guests' numbers, all three counted per host atom, in a dilute solution at equilibrium. It's summed over the listed forms that bind, each by its number of orientations, and has no vibrational or magnetic entropy, so it's good only to an order of magnitude at best. It's less sure where a lone guest rattles on its site, as F does in Cu, whose 24 orientations could as well count as one. The guests may not move fast enough to reach it.", "log10_at_100_°C": {"r²SCAN": 12.0, "PBEsol": 13.1, "RPBE": 11.1}, "log10_at_400_°C": {"r²SCAN": 6.8, "PBEsol": 7.4, "RPBE": 6.3}}, "atoms_near_r²SCAN's_lowest_pair_Å": "Mn 0.00 0.00 0.00; O 0.00 -1.88 0.00; Mo 0.00 -3.85 0.00; Mo -1.58 -1.96 1.58; Mo 1.58 -1.96 -1.58; Mo 1.58 -1.96 1.58; Mo -1.58 -1.96 -1.58; Mo 1.61 1.22 1.61; Mo -1.61 1.22 1.61; Mo -1.61 1.22 -1.61; Mo 1.61 1.22 -1.61; Mo 0.00 2.78 0.00; Mo 3.15 -0.38 0.00; Mo -3.15 -0.38 0.00; Mo 0.00 -0.38 3.15; Mo 0.00 -0.38 -3.15", "doubts": ["Some of these results are doubtful; see the notes after them."], "notes_on_the_results": {"doubts": ["The methods' moments differ by over 1 μB in the lone Mn, the pair at 1.88 Å and the pair at 3.90 Å. r²SCAN tends to overstate moments in metals, but any of them may also have missed its lowest state.", "In the lone Mn and the pair at 3.90 Å, r²SCAN magnetises the host throughout the cell, which may be its error, and which a larger cell would change."]}, "run_times": ["a reference's energy against its size, by r²SCAN in VASP (1 atoms): 62 s on 32 vCPUs (AMD EPYC).", "a reference's energy against its size, by PBEsol in VASP (1 atoms): 46 s on 32 vCPUs (AMD EPYC).", "a reference's energy against its size, by RPBE in VASP (1 atoms): 48 s on 32 vCPUs (AMD EPYC).", "a relaxation by r²SCAN at the quick settings, in VASP, 9 runs (108 to 109 atoms): 2,053 to 29,419 s each on 32 vCPUs (AMD EPYC, Intel Xeon).", "the strained host, for its stiffness, by r²SCAN in VASP, 6 runs (1 atoms): 311 to 1,766 s each on 32 vCPUs (AMD EPYC).", "tests of the perfect cell for a distortion and a moment, by r²SCAN in VASP (108 atoms): 12,443 s on 32 vCPUs (AMD EPYC).", "a single point by r²SCAN at the final settings, and on a denser mesh with its density held, in VASP, 8 runs (108 to 109 atoms): 3,865 to 39,855 s each on 32 vCPUs (AMD EPYC, Intel Xeon).", "a search with the learned potential PET-MAD, 6 runs: 28 to 161 s each on 8 vCPUs (AMD EPYC, Intel Xeon).", "a single point by PBEsol at the final settings, in VASP, 6 runs (108 to 109 atoms): 833 to 10,773 s each on 32 vCPUs (AMD EPYC, Intel Xeon).", "a single point by RPBE at the final settings, in VASP, 6 runs (108 to 109 atoms): 1,937 to 8,762 s each on 32 vCPUs (AMD EPYC, Intel Xeon)."]}